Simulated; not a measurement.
{"formula": "Bi4As3S", "space_group": "Pm", "property": "optical response and colour of a metal", "method": {"name": "r²SCAN+rVV10", "program": "dft", "known_error": "In our tests on 21 metals, its reflectance near 633 nm missed the measured one by 4 percentage points in the median, but by 19 to 28 in copper, TiN and AuAl₂, and in an earlier test by 38 in VN."}, "notes": ["The spectrum is that of independent particles, without local fields or spin–orbit coupling. The free electrons' damping isn't calculated, but taken as 0.1 eV. The transitions between bands are smeared by 0.1 eV, and their lifetimes, which would smooth peaks and dips, are left out.", "A reflectance is a flat surface's at normal incidence, and the colour is that of its mirror reflection in daylight. They and ε are means over polarisations. The film is free-standing and has that mean ε, and the sunlight is AM1.5G. The sphere is far smaller than the wavelength, and a value for a range is a mean over photon energy.", "The lowest plasmon is taken as the first energy at which ε₁ rises through zero with an ε₂ under 2, or under 5 if that zero is sharp. The strongest peak of energy loss can lie far higher. Over 8 eV ε₁ often grazes zero, so the plasmon can be many eV wide, and another zero could have counted. Its energy hasn't been tested against measurement."], "structure": {"cell": {"a": 7.36, "b": 4.334, "c": 7.211, "beta": 110.33}, "sites": [["Bi", "1a", 0, 0, 0], ["Bi", "1a", 0.4951, 0, 0.4957], ["Bi", "1b", 0.0046, 0.5, 0.5115], ["Bi", "1b", 0.5029, 0.5, 0.012], ["As", "1a", 0.214, 0, 0.7456], ["As", "1a", 0.7135, 0, 0.2454], ["As", "1b", 0.2118, 0.5, 0.2425], ["S", "1b", 0.6937, 0.5, 0.736]], "relaxed_in": "r²SCAN+rVV10", "starting_structure": "a calculated one from the Alexandria database"}, "values": {"unscreened_plasma_energy_of_free_electrons_eV": 4.56, "least_unscreened_plasma_energy_over_polarisations_eV": 3.32, "polarisation_of_plasmon_and_onset": "in the direction in which the crystal conducts best", "lowest_plasmon_eV": 16.87, "interband_onset_eV": null, "reflectance_percent": {"450 nm": 77, "550 nm": 76, "633 nm": 73, "650 nm": 72}, "permittivity_at_633_nm": {"ε1": -13, "ε2": 55}, "interband_ε2": {"0.5 eV": 82, "0.75 eV": 35, "1 eV": 21, "1.25 eV": 35, "1.5 eV": 57, "2 eV": 54, "3 eV": 13, "5 eV": 3.0}, "plasmonic_quality_−ε1/ε2_at_633_nm": 0.24, "colour_CIELAB": {"L*": 90, "a*": -1, "b*": -1, "C*": 1}, "sunlight_absorbed_by_an_opaque_piece_percent": 30, "daylight_through_a_10_nm_film_percent": 8, "width_of_hyperbolic_range_eV": 0.03, "absorption_of_a_small_sphere_in_water_um2_per_um3": {"400 to 700 nm": 6.6, "700 to 1350 nm": 2.3}, "mean_interband_ε2_from_800_to_2500_nm": 40}, "ground_state": {"method": "r²SCAN+rVV10", "program": "dft", "energy_above_hull_meV_per_atom": 73, "magnetic_order": "none"}, "notes_on_the_results": {"notes": ["The free electrons' plasma energy is 4.56 eV (5.9 along b, 4.0 nearly perpendicular to the ab plane and 3.3 at 10° from a). The plasmon is given for light polarised in the direction in which the crystal conducts best. That polarisation's ε₁ first rises through zero at 1.14 eV, but with an ε₂ of 28 that is too damped to count as a plasmon. The lowest zero that is sharp, or has little loss, is the plasmon at 16.87 eV.", "Up to 8 eV, the mean ε₂ of the transitions between bands has local peaks of 64 at 1.7 eV and 4.1 at 6.4 eV. For light polarised in the direction in which the crystal conducts best, the ε₂ of the transitions between bands is already over 1 at 0.3 eV, the lowest energy that is looked at, so no onset is given. A clear window, in which it stays under 1 just above the plasmon, is looked for only where the plasmon lies under 5 eV.", "At 633 nm, by axis, ε is −26 + 48i along b, −17 + 56i perpendicular to the ab plane and 3.5 + 61i along a. Depending on the polarisation, the reflectance runs from 69 to 76%, a contrast of 7 points.", "The absorption of a small sphere of it in water has no strong, clear peak between 0.5 and 5 eV, but rises to 166 μm² per μm³ by 5 eV. The sphere's plasmon needs ε₁ near −3.5 and a small ε₂.", "From 7.32 eV to 7.77 eV, ε₁ is negative for one polarisation and positive for another, and that is the widest of several such stretches. But to count as hyperbolic it has to be larger in size than ε₂ in both, and no such range is 0.05 eV wide. Within that stretch it comes nearest at 7.52 eV, where ε is −0.96 + 2.8i along b and 0.20 + 3.5i nearly perpendicular to the bc plane."]}, "run_times": {"this_property": ["r²SCAN+rVV10 single point with independent-particle optics (8 atoms, 294 k-points, 60 empty bands): 19 min on 16 vCPUs (AMD EPYC)."]}}